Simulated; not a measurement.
{"formula": "La2ZnIn", "space_group": "P4/mmm", "property": "optical response and colour of a metal", "method": {"name": "r²SCAN", "program": "dft", "known_error": "In our tests on 21 metals, its reflectance near 633 nm missed the measured one by 4 percentage points in the median, but by 19 to 28 in copper, TiN and AuAl₂, and in an earlier test by 38 in VN."}, "notes": ["The spectrum is that of independent particles, without local fields or spin–orbit coupling. The free electrons' damping isn't calculated, but taken as 0.1 eV. The transitions between bands are smeared by 0.1 eV, and their lifetimes, which would smooth peaks and dips, are left out.", "A reflectance is a flat surface's at normal incidence, and the colour is that of its mirror reflection in daylight. They and ε are means over polarisations. The film is free-standing and has that mean ε, and the sunlight is AM1.5G. The sphere is far smaller than the wavelength, and a value for a range is a mean over photon energy. The dip is the lowest clear local minimum from 390 to 750 nm, and its place is only rough.", "r²SCAN misplaces the f levels of La, so the transitions from or to them are unreliable.", "The lowest plasmon is taken as the first energy at which ε₁ rises through zero with an ε₂ under 2, or under 5 if that zero is sharp. The strongest peak of energy loss can lie far higher. Over 8 eV ε₁ often grazes zero, so the plasmon can be many eV wide, and another zero could have counted. Its energy hasn't been tested against measurement."], "caution": "The crystal's structure or ground state is in some doubt; see the notes after the results.", "structure": {"cell": {"a": 3.836, "c": 7.798}, "sites": [["La", "2g", 0, 0, 0.229], ["Zn", "1c", 0.5, 0.5, 0], ["In", "1d", 0.5, 0.5, 0.5]], "relaxed_in": "r²SCAN", "starting_structure": "a calculated one, made by putting other elements into a structure from the Materials Project or the Crystallography Open Database and relaxing it with the learned potential PET-OMat"}, "values": {"unscreened_plasma_energy_of_free_electrons_eV": 3.39, "least_unscreened_plasma_energy_over_polarisations_eV": 3.29, "polarisation_of_plasmon_and_onset": "none, as they are those of the mean ε", "lowest_plasmon_eV": 11.59, "interband_onset_eV": null, "reflectance_percent": {"450 nm": 56, "550 nm": 62, "633 nm": 56, "650 nm": 56}, "permittivity_at_633_nm": {"ε1": -0.73, "ε2": 22}, "dip_in_reflectance": {"wavelength_nm": 650, "reflectance_percent": 56}, "interband_ε2": {"0.5 eV": 28, "0.75 eV": 29, "1 eV": 36, "1.25 eV": 38, "1.5 eV": 30, "2 eV": 23, "3 eV": 11, "5 eV": 6.1}, "plasmonic_quality_−ε1/ε2_at_633_nm": 0.03, "colour_CIELAB": {"L*": 83, "a*": -7, "b*": 3, "C*": 8}, "sunlight_absorbed_by_an_opaque_piece_percent": 40, "daylight_through_a_10_nm_film_percent": 19, "width_of_hyperbolic_range_eV": 0.0, "absorption_of_a_small_sphere_in_water_um2_per_um3": {"400 to 700 nm": 17, "700 to 1350 nm": 4.4}, "mean_interband_ε2_from_800_to_2500_nm": 33}, "ground_state": {"method": "r²SCAN", "program": "dft", "energy_above_hull_meV_per_atom": 21, "magnetic_order": "none"}, "notes_on_the_results": {"notes": ["The free electrons' plasma energy is 3.39 eV (3.3 across c and 3.6 along c). The mean ε₁ first rises through zero at 0.62 eV, but with an ε₂ of 29 that is too damped to count as a plasmon. The lowest zero that is sharp, or has little loss, is the plasmon at 11.59 eV.", "Up to 8 eV, the mean ε₂ of the transitions between bands has local peaks of 38 at 1.2 eV and 6.8 at 4.8 eV. It is already over 1 at 0.3 eV, the lowest energy that is looked at, so no onset is given. A clear window, in which it stays under 1 just above the plasmon, is looked for only where the plasmon lies under 5 eV.", "Between 0.5 and 5 eV, a small sphere of it in water absorbs with its most prominent peak at 4.28 eV, where its cross-section for each volume is 79 μm² per μm³ and ε is −1.9 + 5.0i for the polarisation that absorbs most. The sphere's plasmon needs ε₁ near −3.5 and a small ε₂.", "From 1.30 eV to 1.46 eV, ε₁ is negative for one polarisation and positive for another, and that is the widest of several such stretches. But to count as hyperbolic it has to be larger in size than ε₂ in both, and no such range is 0.05 eV wide. Within that stretch it comes nearest at 1.38 eV, where ε is −3.8 + 35i across c and 3.9 + 37i along c.", "The remaining notes are on the crystal's structure and ground state.", "Learned potentials relaxed some other structures of this formula and put them higher, and DFT didn't calculate them, so one may still be lower."]}, "run_times": {"this_property": ["r²SCAN single point with independent-particle optics (4 atoms, 512 k-points, 81 bands, k·p interpolation between the k-points): 60 s on 4 vCPUs (AMD EPYC)."]}}